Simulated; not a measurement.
{"formula": "Nb2FeIn", "space_group": "P4/mmm", "property": "optical response and colour of a metal", "method": {"name": "r²SCAN", "program": "dft", "known_error": "In our tests on 21 metals, its reflectance near 633 nm missed the measured one by 4 percentage points in the median, but by 19 to 28 in copper, TiN and AuAl₂, and in an earlier test by 38 in VN."}, "notes": ["The spectrum is that of independent particles, without local fields or spin–orbit coupling. The free electrons' damping isn't calculated, but taken as 0.1 eV. The transitions between bands are smeared by 0.1 eV, and their lifetimes, which would smooth peaks and dips, are left out.", "A reflectance is a flat surface's at normal incidence, and the colour is that of its mirror reflection in daylight. They and ε are means over polarisations. The film is free-standing and has that mean ε, and the sunlight is AM1.5G. The sphere is far smaller than the wavelength, and a value for a range is a mean over photon energy. The dip is the lowest clear local minimum from 390 to 750 nm, and its place is only rough.", "These are the figures of the magnetic order that is given, and can change much with that order. The plasma energy and colour can be far off if the moments are false. Its magnetic order, with its orbitals, has less symmetry than the structure, and so adds to any difference between polarisations. Domains, or warmth, would average that part out.", "The lowest plasmon is taken as the first energy at which ε₁ rises through zero with an ε₂ under 2, or under 5 if that zero is sharp. The strongest peak of energy loss can lie far higher. Over 8 eV ε₁ often grazes zero, so the plasmon can be many eV wide, and another zero could have counted. Its energy hasn't been tested against measurement.", "The remaining notes are on the crystal's structure and ground state.", "r²SCAN puts the magnetic metals Cr, Fe and Co too low in energy beside many of their compounds, so one that has been made can seem unstable, most of all where that element is among its competing phases.", "r²SCAN can give a metal moments that are too large, or that the real one lacks, and can choose the wrong order."], "caution": "The crystal's structure or ground state is in some doubt; see the notes after the results.", "structure": {"cell": {"a": 2.96, "c": 7.802}, "sites": [["Nb", "2g", 0, 0, 0.2061], ["Fe", "1c", 0.5, 0.5, 0], ["In", "1d", 0.5, 0.5, 0.5]], "relaxed_in": "r²SCAN", "starting_structure": "a calculated one from the Alexandria database"}, "values": {"unscreened_plasma_energy_of_free_electrons_eV": 3.68, "polarisation_of_plasmon_and_onset": "across c", "lowest_plasmon_eV": 15.54, "interband_onset_eV": null, "reflectance_percent": {"450 nm": 54, "550 nm": 55, "633 nm": 57, "650 nm": 58}, "permittivity_at_633_nm": {"ε1": 2.8, "ε2": 27}, "dip_in_reflectance": {"wavelength_nm": 510, "reflectance_percent": 53}, "interband_ε2": {"0.5 eV": 61, "0.75 eV": 48, "1 eV": 42, "1.25 eV": 35, "1.5 eV": 31, "2 eV": 27, "3 eV": 23, "5 eV": 13}, "colour_CIELAB": {"L*": 79, "a*": 2, "b*": 1, "C*": 2}, "sunlight_absorbed_by_an_opaque_piece_percent": 41, "daylight_through_a_10_nm_film_percent": 18, "width_of_hyperbolic_range_eV": null, "absorption_of_a_small_sphere_in_water_um2_per_um3": {"400 to 700 nm": 10, "700 to 1350 nm": 4.0}, "mean_interband_ε2_from_800_to_2500_nm": 42}, "ground_state": {"method": "r²SCAN", "program": "dft", "energy_above_hull_meV_per_atom": 71, "magnetic_order": "antiferromagnetic"}, "notes_on_the_results": {"notes": ["The free electrons' plasma energy is 3.68 eV (4.1 across c and 2.7 along c). The plasmon is given for light polarised across c, where the crystal conducts best. That polarisation's ε₁ first rises through zero at 0.93 eV, but with an ε₂ of 45 that is too damped to count as a plasmon. The lowest zero that is sharp, or has little loss, is the plasmon at 15.54 eV.", "For light polarised across c, the ε₂ of the transitions between bands is already over 1 at 0.3 eV, the lowest energy that is looked at, so no onset is given. A clear window, in which it stays under 1 just above the plasmon, is looked for only where the plasmon lies under 5 eV.", "At 633 nm, depending on the polarisation, it reflects 58% across c and 56% along c, a contrast of 3 points by the unrounded values.", "The absorption of a small sphere of it in water has no strong, clear peak between 0.5 and 5 eV, but rises to 42 μm² per μm³ by 5 eV. The sphere's plasmon needs ε₁ near −3.5 and a small ε₂.", "From 2.61 eV to 3.59 eV, ε₁ is negative for one polarisation and positive for another, and that is the widest of several such stretches. But to count as hyperbolic it has to be larger in size than ε₂ in both, and no such range is 0.05 eV wide. Within that stretch it comes nearest at 3.44 eV, where ε is −1.2 + 20i across c and −3.0 + 18i along c.", "The order of its spins splits polarisations that the structure makes alike, so its contrast between polarisations and any hyperbolic range may owe something to that order, and aren't given as values.", "The remaining notes are on the crystal's structure and ground state.", "In its magnetic order, a distortion strains the crystal by up to 0.7%, which is averaged out in the structure that is given."]}, "run_times": {"this_property": ["r²SCAN single point with independent-particle optics (8 atoms, 650 k-points, 325-point k-mesh for the optics, 127 bands, k·p interpolation between the k-points, spin-polarised): 47 s on 16 vCPUs (AMD EPYC)."]}}